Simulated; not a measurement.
{"formula": "KTl2VS4", "space_group": "Pmn2_1", "property": "relaxed structure and formation energy", "method": {"name": "r²SCAN+rVV10", "program": "our DFT code"}, "notes": ["A learned potential took the relaxation's first steps, and DFT finished it. No distortion of lower symmetry was looked for, except any that an order of spins or orbitals brings, so the crystal may be unstable against one.", "The values with spin–orbit coupling rest on a further run, with no atom moved. All the others leave it out. In our tests on six compounds, our DFT code and VASP differed by 0.01 eV per atom on average in the coupling's effect on the formation energy.", "The hull is built from a list of measured and predicted phases of these elements, in the same method. Most of those were relaxed by a learned potential and then loosely by DFT, which in a few left the potential's cell as it was.", "In our tests the cohesive energies of 22 transition metals missed by 0.4 eV per atom on average, and a compound carries its elements' errors in proportion.", "Without spin–orbit coupling, which lowers free atoms of Tl, Pb, Bi and Po, the cohesive energy is too high.", "A label such as S1 counts that element's sites, in the structure's order.", "The formation energy is relative to bcc K, hcp Tl, bcc V and orthorhombic S₈.", "Our list of phases has no other structure of this formula, so none was compared.", "The gap in r²SCAN+rVV10 is typically 20 to 30% too narrow, by our tests."], "values": {"formation_energy_eV_per_atom": -0.866, "energy_above_hull_meV_per_atom": 79, "cohesive_energy_eV_per_atom": 3.72, "band_gap_eV": 1.3, "gap_is_direct": false, "least_direct_gap_eV": 1.45, "density_g_per_cm3": 4.36, "volume_Å3_per_atom": 29.87, "magnetic_order": "none", "formation_energy_with_spin_orbit_eV_per_atom": -0.833, "band_gap_with_spin_orbit_eV": 1.25, "least_direct_gap_with_spin_orbit_eV": 1.4, "dimensions_of_bonding": 3, "is_polar": true, "nearest_neighbours_Å": {"V–S": 2.13, "Tl–S": 2.78, "K–S": 3.03}, "neighbours": {"K": "5 S (1 at 3.03, 3 at 3.17 and 1 at 3.18 Å)", "Tl": "4 S at 2.78 to 3.22 Å and 1 Tl at 3.38 Å [TlS₄, all to one side, with angles of 71 to 152°; 1 more S at 3.46 Å]", "V": "4 S (1 at 2.13 and 3 at 2.17 Å) [VS₄ tetrahedron, angles 104 to 115°]", "S1": "1 V at 2.13 Å and 2 K at 3.17 and 3.18 Å", "S2": "1 V at 2.17 Å, 2 Tl at 2.78 Å and 1 K at 3.03 Å", "S3": "1 V at 2.17 Å, 3 Tl (1 at 3.07, 1 at 3.10 and 1 at 3.22 Å) and 1 K at 3.17 Å"}, "shortest_distances_of_other_pairs_Å": {"Tl–V": 3.71, "K–V": 3.83}, "lowest_mixture_of_other_formulas": [{"formula": "Tl3VS4", "space_group": "I-43m", "share_of_atoms": 0.667, "formation_energy_eV_per_atom": -0.722, "structure_is_from": "the Materials Project"}, {"formula": "K3VS4", "space_group": "Pnma", "share_of_atoms": 0.333, "formation_energy_eV_per_atom": -1.392, "structure_is_from": "the Materials Project"}], "energy_above_that_mixture_meV_per_atom": 79}, "structure": {"cell": {"a": 8.516, "b": 9.145, "c": 6.136}, "sites": [["K", "2a", 0, 0.1008, 0], ["Tl", "4b", 0.1983, 0.3428, 0.4775], ["V", "2a", 0, 0.7873, 0.5868], ["S", "2a", 0, 0.0129, 0.499], ["S", "2a", 0, 0.7719, 0.9391], ["S", "4b", 0.2144, 0.6775, 0.4878]], "relaxed_in": "r²SCAN+rVV10", "before_relaxation": {"source": "a calculated one from the Alexandria database", "space_group": "Pmn2_1", "cell": {"a": 8.798, "b": 9.225, "c": 6.311}, "sites": [["K", "2a", 0, 0.1062, 0], ["Tl", "4b", 0.2058, 0.3404, 0.4699], ["V", "2a", 0, 0.7916, 0.5942], ["S", "2a", 0, 0.0156, 0.5019], ["S", "2a", 0, 0.7787, 0.9398], ["S", "4b", 0.2083, 0.6815, 0.4971]]}}, "notes_on_the_results": {"notes": ["Through its 4 S, Tl shares edges with 2 Tl and 1 V, and corners with 3 Tl (Tl–S–Tl 135 to 152°) and 2 V. Through its 4 S, V shares edges with 2 Tl, and corners with 4 Tl. That count leaves out K.", "No moments survive from a start with parallel spins.", "The band gap is indirect, from Γ to the zone-boundary point k = (0.5, 0, 0). The least direct gap lies at Γ. Here k is in the reciprocal axes of the conventional cell."], "on_the_method": {"known_error": "On compounds with a large volume per atom in our tests, it missed measured formation enthalpies by 0.06 eV per atom and volumes by 1.7% on average. Its competing phases and elements may have used any of our builds. Put on one zero, their energies agreed within 0.13 meV per atom in nine of ten, but about one magnetic run in fifty ended in another state."}}, "run_times": {"relaxation_and_ground_state": ["The learned potential PET-OMat, first guess at the structure, which DFT may not use (16 atoms): 14 s on 4 vCPUs (AMD EPYC).", "Our DFT code, r²SCAN+rVV10 single point, 2 runs (16 atoms): 17 s (16 k-points) and 52 s (24 k-points, spin-polarised) on 4 vCPUs (Intel Xeon).", "Our DFT code, r²SCAN+rVV10 relaxation, 2 runs (16 atoms): 20 s (72 k-points, 2 steps) and 25 s (24 k-points, 8 steps) on 16 vCPUs (Intel Xeon).", "Our DFT code, r²SCAN+rVV10 single point with band energies (16 atoms, 24 k-points, bands at 58 k-points): 47 s on 16 vCPUs (Intel Xeon).", "Our DFT code, r²SCAN+rVV10 single point with band energies (16 atoms, 24 k-points, bands at 8 k-points): 29 s on 4 vCPUs (Intel Xeon).", "Our DFT code, r²SCAN+rVV10+SOC single point with band energies (16 atoms, 16 k-points, bands at 13 k-points): 39 s on 16 vCPUs (Intel Xeon).", "Together these used 42 vCPU-minutes."]}}